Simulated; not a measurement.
{"formula": "MgNi2Si", "space_group": "Pnma", "property": "Bader charges", "method": {"name": "r²SCAN, with Bader's analysis of the density", "program": "our DFT code", "known_error": "In our tests on over 100 crystals, our DFT code's and VASP's mean charges of an element differed by 0.01 e in the median, and by about 0.3 e at most, in perchlorates, where our DFT code's match a calculation with all the electrons."}, "notes": ["A Bader charge is not an oxidation state: in a salt it's usually smaller, and in an alloy it also counts how the atoms share the space.", "Our own script averages the atoms' charges, and gives any maximum of the density on a bond between two like atoms of a non-metal or metalloid to those atoms.", "Electrons between the atoms, as in an electride, count as an atom's unless the density has a maximum there."], "caution": "The crystal's structure or ground state is in some doubt; see the notes after the results.", "values": {"mean_charges_e": {"Mg": 1.62, "Ni": -0.74, "Si": -0.15}, "mean_basin_volumes_Å3": {"Mg": 5.6, "Ni": 15.9, "Si": 14.9}}, "structure": {"cell": {"a": 6.626, "b": 6.368, "c": 4.959}, "sites": [["Mg", "4c", 0.0254, 0.25, 0.1315], ["Ni", "8d", 0.1716, 0.0555, 0.6029], ["Si", "4c", 0.3794, 0.25, 0.8717]], "relaxed_in": "r²SCAN", "starting_structure": "a calculated one from the Alexandria database"}, "ground_state": {"method": "r²SCAN", "program": "our DFT code", "energy_above_hull_meV_per_atom": 88, "magnetic_order": "none"}, "notes_on_the_results": {"notes": ["The remaining notes are on the crystal's structure and ground state.", "Another structure of this formula, one built by analogy with a form of CaNi₂Si, in space group P6_3/mmc, lies 5 meV per atom below the crystal."]}, "run_times": {"this_property": ["Our DFT code, r²SCAN single point with Bader charges (16 atoms, 400 k-points): 24 s on 16 vCPUs (Intel Xeon)."]}}